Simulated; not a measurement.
{"formula": "Ru2MoGa", "space_group": "Fm-3m", "property": "optical response and colour of a metal", "method": {"name": "r²SCAN", "program": "dft", "known_error": "In our tests on 21 metals, its reflectance near 633 nm missed the measured one by 4 percentage points in the median, but by 19 to 28 in copper, TiN and AuAl₂, and in an earlier test by 38 in VN."}, "notes": ["The spectrum is that of independent particles, without local fields or spin–orbit coupling. The free electrons' damping isn't calculated, but taken as 0.1 eV. The transitions between bands are smeared by 0.1 eV, and their lifetimes, which would smooth peaks and dips, are left out.", "A reflectance is a flat surface's at normal incidence, and the colour is that of its mirror reflection in daylight. They and ε are means over polarisations. The film is free-standing and has that mean ε, and the sunlight is AM1.5G. The sphere is far smaller than the wavelength, and a value for a range is a mean over photon energy.", "These are the figures of the magnetic order that is given, and can change much with that order. The plasma energy and colour can be far off if the moments are false. Its magnetic order, with its orbitals, has less symmetry than the structure, and so adds to any difference between polarisations. Domains, or warmth, would average that part out.", "The lowest plasmon is taken as the first energy at which ε₁ rises through zero with an ε₂ under 2, or under 5 if that zero is sharp. The strongest peak of energy loss can lie far higher. Over 8 eV ε₁ often grazes zero, so the plasmon can be many eV wide, and another zero could have counted. Its energy hasn't been tested against measurement.", "The remaining notes are on the crystal's structure and ground state.", "r²SCAN can give a metal moments that are too large, or that the real one lacks, and can choose the wrong order."], "values": {"unscreened_plasma_energy_of_free_electrons_eV": 2.54, "polarisation_of_plasmon_and_onset": "in the direction in which the crystal conducts best", "lowest_plasmon_eV": 15.83, "interband_onset_eV": null, "reflectance_percent": {"450 nm": 64, "550 nm": 59, "633 nm": 57, "650 nm": 56}, "permittivity_at_633_nm": {"ε1": 26, "ε2": 31}, "interband_ε2": {"0.5 eV": 33, "0.75 eV": 25, "1 eV": 34, "1.25 eV": 28, "1.5 eV": 26, "2 eV": 32, "3 eV": 42, "5 eV": 11}, "colour_CIELAB": {"L*": 81, "a*": 0, "b*": -4, "C*": 4}, "sunlight_absorbed_by_an_opaque_piece_percent": 42, "daylight_through_a_10_nm_film_percent": 10, "width_of_hyperbolic_range_eV": null, "absorption_of_a_small_sphere_in_water_um2_per_um3": {"400 to 700 nm": 5.1, "700 to 1350 nm": 2.4}, "mean_interband_ε2_from_800_to_2500_nm": 28}, "structure": {"cell": {"a": 6.095}, "sites": [["Ru", "8c", 0.25, 0.25, 0.25], ["Mo", "4a", 0, 0, 0], ["Ga", "4b", 0.5, 0.5, 0.5]], "relaxed_in": "r²SCAN", "starting_structure": "a calculated one from the Alexandria database"}, "ground_state": {"method": "r²SCAN", "program": "dft", "energy_above_hull_meV_per_atom": 63, "magnetic_order": "antiferromagnetic"}, "notes_on_the_results": {"notes": ["The free electrons' plasma energy is 2.54 eV (2.7 along a, 2.7 along b and 2.3 along c). The plasmon is given for light polarised in the direction in which the crystal conducts best. That polarisation's ε₁ first rises through zero at 0.39 eV, but with an ε₂ of 56 that is too damped to count as a plasmon. The lowest zero that is sharp, or has little loss, is the plasmon at 15.83 eV.", "Up to 8 eV, the mean ε₂ of the transitions between bands has local peaks of 35 at 1.1 eV and 46 at 2.8 eV. For light polarised in the direction in which the crystal conducts best, the ε₂ of the transitions between bands is already over 1 at 0.3 eV, the lowest energy that is looked at, so no onset is given. A clear window, in which it stays under 1 just above the plasmon, is looked for only where the plasmon lies under 5 eV.", "Between 0.5 and 5 eV, a small sphere of it in water absorbs with its most prominent peak at 1.28 eV, where its cross-section for each volume is 2.9 μm² per μm³ and ε is 18 + 27i for the polarisation that absorbs most. By 5 eV that cross-section has risen further, to 42. The sphere's plasmon needs ε₁ near −3.5 and a small ε₂.", "From 0.3 eV, the lowest energy that is looked at, to 0.38 eV, ε₁ is negative for one polarisation and positive for another. But to count as hyperbolic it has to be larger in size than ε₂ in both, and no such range is 0.05 eV wide. Within that stretch it comes nearest at 0.30 eV, where ε is −16 + 72i along a and 14 + 47i along c.", "The order of its spins splits polarisations that the structure makes alike, so its contrast between polarisations and any hyperbolic range may owe something to that order, and aren't given as values."]}, "run_times": {"this_property": ["r²SCAN single point with independent-particle optics (8 atoms, 2,048 k-points, 126 bands, k·p interpolation between the k-points, spin-polarised): 1.8 min on 16 vCPUs (Intel Xeon)."]}}